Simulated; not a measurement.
{"formula": "K2PbCr2O8", "space_group": "R-3m", "property": "surface energy and band edges", "of": {"face": "(0 0 0 1)", "termination": "K, with 3 O at 0.88 Å beneath it as cut"}, "method": {"name": "r²SCAN on a slab, with HSE06 for the band edges that are marked so", "program": "dft", "known_error": "In our tests on ten faces, ionisation energies were on average 0.4 eV off in HSE06 and 0.8 in r²SCAN, and up to 1.1 and 1.7 too low (MgO), and seven faces' affinities 0.3 and 0.4 eV off on average, and up to 0.9 and 1.2; the surface energy is untested."}, "notes": ["The cut breaks 21.4 K–O (2.80 Å) bonds per nm², for the two new faces together.", "The slab is bare and stoichiometric. A learned potential (PET-OMat) chose its cut and starting positions, from which r²SCAN relaxed it, with its middle held. A reconstruction may have been missed.", "The remaining notes are on the crystal's structure and ground state.", "In a chromate or an alkali metal's vanadate, the gap in r²SCAN can be too wide, as four were by 15 to 23% in our tests.", "With spin–orbit coupling a gap in r²SCAN is usually too narrow, so it needn't be nearer the real one than the gap without."], "structure": {"cell": {"a": 5.693, "c": 20.885}, "sites": [["K", "6c", 0, 0, 0.1983], ["Pb", "3a", 0, 0, 0], ["Cr", "6c", 0, 0, 0.4006], ["O", "6c", 0, 0, 0.3231], ["O", "18h", 0.1584, 0.8416, 0.5739]], "relaxed_in": "r²SCAN", "starting_structure": "a calculated one from the Materials Cloud three-dimensional crystals database, as copied in the data set Massive Atomic Diversity", "slab": {"atoms": 39, "thickness_A": 20.9, "surface_cell": {"a": 5.69, "b": 5.69, "gamma": 120.0}}}, "values": {"surface_energy_J_per_m2": 0.28, "ionisation_energy_eV": 4.9, "electron_affinity_eV": 2.24, "ionisation_energy_hse06_eV": 5.51, "electron_affinity_hse06_eV": 1.89, "gap_at_face_eV": 2.65, "tensile_surface_stress_averaged_over_directions_N_per_m": 0.3, "outer_atoms_move_out_from_slab_middle_A": {"K": -0.12}}, "ground_state": {"method": "r²SCAN", "program": "dft", "energy_above_hull_meV_per_atom": 0, "magnetic_order": "none"}, "notes_on_the_results": {"notes": ["The values leave out spin–orbit coupling, which takes the crystal's gap from 2.65 to 2.48 eV, and can move both band edges."]}, "run_times": {"this_property": ["The learned potential PET-OMat, first guess at the structure, which DFT may not use (13 atoms): 8 s on 4 vCPUs (Intel Xeon).", "The learned potential PET-OMat, screening and relaxations of candidate slabs, 3 runs (at most 128 atoms): from 1.8 min (1 face) to 9.0 min (14 faces) on 16 vCPUs (AMD EPYC), summing to 14 min.", "r²SCAN relaxation in a fixed cell (26 atoms, 9 k-points, cell with vacuum, 4 steps): 22 s on 4 vCPUs (Intel Xeon).", "r²SCAN relaxation in a fixed cell, 4 runs (cell with vacuum): from 11 s (39 atoms, 9 k-points, 2 steps) to 34 s (78 atoms, 6 k-points, 8 steps) on 16 vCPUs, summing to 91 s.", "r²SCAN single point, 7 runs: from 7 s (13 atoms, 4×4×4 k-mesh) to 37 s (39 atoms, 16 k-points, cell with vacuum) on 4 vCPUs (Intel Xeon), summing to 2.5 min.", "r²SCAN single point, 3 runs (cell with vacuum): from 18 s (78 atoms, 6 k-points) to 29 s (65 atoms, 12 k-points) on 16 vCPUs, summing to 67 s.", "r²SCAN single point with band energies, 2 runs (cell with vacuum): 9 s (39 atoms, 16 k-points, bands at 12 k-points) and 80 s (65 atoms, 12 k-points, bands at 22 k-points) on 16 vCPUs.", "r²SCAN single point with band energies, 2 runs (13 atoms, bands at 1 k-point): 7 s (4×4×4 k-mesh) and 7 s (49 k-points) on 4 vCPUs (Intel Xeon).", "HSE06 single point with band energies (13 atoms, 4×4×4 k-mesh, bands at 1 k-point): 20 s on 16 vCPUs (AMD EPYC).", "HSE06 single point, 2 runs (cell with vacuum): 14 s (26 atoms, 9 k-points) and 47 s (39 atoms, 6 k-points) on 16 vCPUs.", "Together these used 5.4 vCPU-hours.", "These runs were for 3 cuts of its faces together."]}}